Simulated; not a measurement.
{"formula": "Y5Ag4Zn", "space_group": "P4/mmm", "property": "optical response and colour of a metal", "method": {"name": "r²SCAN", "program": "dft", "known_error": "In our tests on 21 metals, its reflectance near 633 nm missed the measured one by 4 percentage points in the median, but by 19 to 28 in copper, TiN and AuAl₂, and in an earlier test by 38 in VN."}, "notes": ["The spectrum is that of independent particles, without local fields or spin–orbit coupling. The free electrons' damping isn't calculated, but taken as 0.1 eV. The transitions between bands are smeared by 0.1 eV, and their lifetimes, which would smooth peaks and dips, are left out.", "A reflectance is a flat surface's at normal incidence, and the colour is that of its mirror reflection in daylight. They and ε are means over polarisations. The film is free-standing and has that mean ε, and the sunlight is AM1.5G. The sphere is far smaller than the wavelength, and a value for a range is a mean over photon energy.", "r²SCAN puts the filled d bands of Ag too high, so any transitions from them begin too low, in a true metal by some tenths of an eV.", "The lowest plasmon is taken as the first energy at which ε₁ rises through zero with an ε₂ under 2, or under 5 if that zero is sharp. The strongest peak of energy loss can lie far higher. Over 8 eV ε₁ often grazes zero, so the plasmon can be many eV wide, and another zero could have counted. Its energy hasn't been tested against measurement."], "values": {"unscreened_plasma_energy_of_free_electrons_eV": 4.2, "least_unscreened_plasma_energy_over_polarisations_eV": 3.76, "polarisation_of_plasmon_and_onset": "across c", "lowest_plasmon_eV": 11.56, "interband_onset_eV": null, "reflectance_percent": {"450 nm": 36, "550 nm": 44, "633 nm": 51, "650 nm": 53}, "permittivity_at_633_nm": {"ε1": -3.7, "ε2": 8.7}, "interband_ε2": {"0.5 eV": 66, "0.75 eV": 56, "1 eV": 25, "1.25 eV": 14, "1.5 eV": 9.0, "2 eV": 8.4, "3 eV": 6.5, "5 eV": 4.9}, "plasmonic_quality_−ε1/ε2_at_633_nm": 0.43, "colour_CIELAB": {"L*": 73, "a*": 2, "b*": 10, "C*": 10}, "sunlight_absorbed_by_an_opaque_piece_percent": 41, "daylight_through_a_10_nm_film_percent": 46, "width_of_hyperbolic_range_eV": 0.0, "absorption_of_a_small_sphere_in_water_um2_per_um3": {"400 to 700 nm": 30, "700 to 1350 nm": 8.1}, "mean_interband_ε2_from_800_to_2500_nm": 32}, "structure": {"cell": {"a": 3.61, "c": 18.093}, "sites": [["Y", "1a", 0, 0, 0], ["Y", "2g", 0, 0, 0.2014], ["Y", "2g", 0, 0, 0.4033], ["Ag", "2h", 0.5, 0.5, 0.1003], ["Ag", "2h", 0.5, 0.5, 0.3033], ["Zn", "1d", 0.5, 0.5, 0.5]], "relaxed_in": "r²SCAN", "starting_structure": "a calculated one from the Open Quantum Materials Database"}, "ground_state": {"method": "r²SCAN", "program": "dft", "energy_above_hull_meV_per_atom": 0, "magnetic_order": "none"}, "notes_on_the_results": {"notes": ["The free electrons' plasma energy is 4.20 eV (4.4 across c and 3.8 along c). The plasmon is given for light polarised across c, where the crystal conducts best. That polarisation's ε₁ first rises through zero at 2.82 eV, but with an ε₂ of 6.8 that is too damped to count as a plasmon. The lowest zero that is sharp, or has little loss, is the plasmon at 11.56 eV.", "Up to 8 eV, the mean ε₂ of the transitions between bands has local peaks of 8.4 at 3.7 eV and 7.0 at 5.9 eV. For light polarised across c, the ε₂ of the transitions between bands is already over 1 at 0.3 eV, the lowest energy that is looked at, so no onset is given. A clear window, in which it stays under 1 just above the plasmon, is looked for only where the plasmon lies under 5 eV.", "Between 0.5 and 5 eV, a small sphere of it in water absorbs with its most prominent peak at 2.97 eV, where its cross-section for each volume is 34 μm² per μm³ and ε is 0.60 + 6.4i for the polarisation that absorbs most. By 5 eV that cross-section has risen further, to 82. The sphere's plasmon needs ε₁ near −3.5 and a small ε₂.", "From 4.12 eV to 4.31 eV, ε₁ is negative for one polarisation and positive for another, and that is the widest of several such stretches. But to count as hyperbolic it has to be larger in size than ε₂ in both, and no such range is 0.05 eV wide. Within that stretch it comes nearest at 4.24 eV, where ε is 0.35 + 8.0i across c and −0.31 + 7.7i along c."]}, "run_times": {"this_property": ["r²SCAN single point with independent-particle optics (10 atoms, 288 k-points, 166 bands, k·p interpolation between the k-points): 1.7 min on 4 vCPUs (AMD EPYC)."]}}